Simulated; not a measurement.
{"formula": "In4SeS5", "space_group": "Pmmn", "property": "electronic permittivity and Born charges", "method": {"name": "HSE06 perturbation theory, with the ions held, on the structure from r²SCAN+rVV10", "program": "dft", "known_error": "In our tests of HSE06 on 19 crystals without moments, the electronic permittivity was typically 2% from the measured one, and at worst 35% too low."}, "notes": ["Those differ slightly, which adds to the error of any difference between the runs, and can by itself fail a check.", "The indices and the reflectance, at normal incidence, hold well below the gap and above the vibrations, and the polarisability is by Clausius and Mossotti's relation. A single permittivity is a mean over directions, and the single index and the reflectance follow from the mean electronic permittivity. The principal indices are listed lowest first, and the birefringence is their spread.", "Tensors have x along a and y in the plane of a and b, and a Born tensor is that of the atom at its site's listed position, with a row for each direction of the field. An element's sites are numbered in the structure's order."], "caution": "Some of these results are doubtful; see the notes after them.", "structure": {"origin_choice": 2, "cell": {"a": 7.76, "b": 10.235, "c": 6.12}, "sites": [["In", "4e", 0.25, 0.5095, 0.0135], ["In", "4f", 0.0015, 0.25, 0.5058], ["Se", "2a", 0.25, 0.25, 0.7854], ["S", "2b", 0.25, 0.75, 0.2382], ["S", "8g", 0.004, 0.5639, 0.7522]], "relaxed_in": "r²SCAN+rVV10", "starting_structure": "a calculated one from the Alexandria database"}, "values": {"electronic_permittivity": 6.78, "refractive_index": 2.6, "principal_refractive_indices": [2.565, 2.577, 2.667], "birefringence": 0.102, "reflectance_below_the_gap": 0.198, "electronic_polarisability_Å3_per_formula_unit": 38.2, "electronic_permittivity_tensor": [[6.58, 0, 0], [0, 6.64, 0], [0, 0, 7.11]], "born_charges_e": [{"site": "In1", "mean": 3.75, "tensor": [[4.21, 0, 0], [0, 3.62, 0.11], [0, 1.04, 3.41]]}, {"site": "In2", "mean": 3.18, "tensor": [[2.75, 0, 0.01], [0, 3.43, 0], [0.03, 0, 3.38]]}, {"site": "Se", "mean": -2.08, "tensor": [[-1.99, 0, 0], [0, -2.28, 0], [0, 0, -1.98]]}, {"site": "S1", "mean": -2.52, "tensor": [[-2.53, 0, 0], [0, -2.58, 0], [0, 0, -2.45]]}, {"site": "S2", "mean": -2.32, "tensor": [[-2.35, -0.02, -0.07], [0.04, -2.31, 1.0], [-0.01, 0.57, -2.29]]}]}, "ground_state": {"method": "r²SCAN+rVV10", "program": "dft", "energy_above_hull_meV_per_atom": 69, "magnetic_order": "none"}, "notes_on_the_results": {"notes": ["The field's k-mesh was a little too coarse. So HSE06's response is corrected by two thirds of the change that r²SCAN shows from that mesh to a converged one, since HSE06's electronic permittivity changed by about that share in our tests. Uncorrected, the mean electronic permittivity is 6.63.", "Where the gap without exact exchange is narrow or closed, as it is here, HSE06's electronic permittivity can be far off.", "The structure's stability wasn't tested in HSE06. In r²SCAN+rVV10 a vibration at Γ is imaginary, at 34i cm⁻¹.", "The remaining notes are on the crystal's structure and ground state.", "At its size, the gap in r²SCAN+rVV10 is typically 20 to 40% too narrow, by our tests, and can be under half the real one."]}, "run_times": {"this_property": ["HSE06 single point (20 atoms, 24 k-points): 21 s on 16 vCPUs (AMD EPYC).", "HSE06 DFPT permittivity and Born charges with their ground state (20 atoms, 24 k-points): 22 min on 32 vCPUs (Intel Xeon).", "r²SCAN DFPT permittivity and Born charges with their ground state (20 atoms, 24 k-points): 2.4 min on 16 vCPUs (AMD EPYC).", "r²SCAN DFPT permittivity and Born charges with their ground state (20 atoms, 72 k-points, further k-points of its own for the field's response): 3.0 min on 16 vCPUs (AMD EPYC).", "Together these used 13 vCPU-hours."]}}